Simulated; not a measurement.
{"formula": "C12H36AlCl3O6S6", "space_group": "R-3", "property": "spin–orbit splittings at the band edges", "method": {"name": "r²SCAN with spin–orbit coupling", "program": "dft", "known_error": "In our tests on 11 semiconductors with no atom heavier than tellurium, r²SCAN's split-off energies were typically 5% under the measured ones (in Carrier and Wei, arXiv:cond-mat/0403409), while its gaps are usually too narrow, and its spin splittings have had only one test against measurement (Sakano et al., arXiv:1205.3005)."}, "notes": ["The bands, and so the gap, were made self-consistent with spin–orbit coupling, with no atom moved.", "The crystal has an inversion, which with time reversal keeps every level twofold, so no band's spins are split.", "Coordinates of k are in the reciprocal axes of the conventional cell.", "The remaining notes are on the crystal's structure and ground state.", "In a crystal of molecules, the gap in r²SCAN+rVV10 was typically 35 to 45% narrower than by G₀W₀ in our tests."], "caution": "Some of these results are doubtful; see the notes after them.", "structure": {"cell": {"a": 10.4, "c": 20.946}, "sites": [["Al", "3a", 0, 0, 0], ["H", "18f", 0.0376, 0.4147, 0.4794], ["H", "18f", 0.0449, 0.6119, 0.9597], ["H", "18f", 0.0164, 0.2052, 0.1831], ["H", "18f", 0.0198, 0.7714, 0.6803], ["H", "18f", 0.0438, 0.1871, 0.3915], ["H", "18f", 0.0381, 0.775, 0.4948], ["C", "18f", 0.0121, 0.2622, 0.3691], ["C", "18f", 0.0255, 0.2955, 0.153], ["O", "18f", 0.0327, 0.8687, 0.9491], ["S", "18f", 0.0532, 0.48, 0.7439], ["Cl", "3b", 0, 0, 0.5], ["Cl", "6c", 0, 0, 0.2502]], "relaxed_in": "r²SCAN+rVV10", "starting_structure": "a measured one from the Crystallography Open Database"}, "values": {"r²SCAN_gap_without_the_coupling_eV": 4.44, "r²SCAN_gap_with_the_coupling_eV": 4.41, "valence_top_at": "Γ", "conduction_bottom_at": "zone-boundary point k = (0, 0.5, 1)", "valence_spin_splitting_meV": 0, "valence_spin_splitting_coefficient_α_eV_Å": 0, "conduction_spin_splitting_meV": 0, "conduction_spin_splitting_coefficient_α_eV_Å": 0}, "ground_state": {"method": "r²SCAN+rVV10", "program": "dft", "energy_above_hull_meV_per_atom": 134, "magnetic_order": "none"}, "notes_on_the_results": {"notes": ["Without the coupling, the valence edge at Γ has three levels within 40 meV. With it, the second pair of levels there lies 31 meV lower than the first, and the third 86 meV lower. The closest fit to one threefold level has a split-off energy of 64 meV. That doesn't count as a value, since without the coupling another level lies only 52 meV beyond them, and may be among those pairs.", "Without the coupling, the conduction edge isn't a threefold level that lies clear of the other bands, so it gets no split-off energy."]}, "run_times": {"this_property": ["r²SCAN single point, 2 runs (64 atoms): 7 s (4×4×4 k-mesh) and 15 s (3×3×3 k-mesh) on 16 vCPUs.", "r²SCAN single point with band energies, 2 runs (64 atoms, 3×3×3 k-mesh): 6 s (bands at 11 k-points) and 10 s (bands at 28 k-points) on 16 vCPUs (AMD EPYC).", "r²SCAN+SOC single point with band energies (64 atoms, 3×3×3 k-mesh, with a search for the band edges over many further k-points): 18 s on 16 vCPUs (AMD EPYC).", "Together these used 15 vCPU-minutes."]}}